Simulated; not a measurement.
{"formula": "Cs2YbF5", "space_group": "C2/m", "property": "orbital make-up of the electronic states", "method": {"name": "r²SCAN, with Löwdin's projections of the states", "program": "our DFT code", "known_error": "In our tests on 61 crystals, our DFT code and VASP agreed within 0.05 eV on a centre and 1 point on a share nine times in ten, but another choice of orbitals often changes a share by 10 to 60% of itself, and typically moves a centre by 0.1 eV, or by 0.3 for an early metal's d and 0.7 for a metal's p."}, "notes": ["Our DFT code projects the states on free atoms' orbitals, made orthogonal by Löwdin's method, and our own script averages over energy, so counts and shares are approximate.", "A shell's centre is the mean energy of the middle 80% of its filled states, over all its element's atoms, and its marks are the means around their 10% and 90% points. Its count includes its share of the bonds, so a formally empty shell has one too.", "What a shell has below the lowest energy that is counted, as in the 2s bands of N, O and F, is left out, so its count can be short.", "Energies are from the valence-band top, and states are counted down to −12 eV, or −17 for Cs 5p. A shell may have gaps between its marks, so its centre is a mean and needn't be a level. Weight in a distant band can pull a mark far out, and the centre too.", "The shares of the highest filled and the lowest empty state are means over any states that are degenerate with them. Those within 0.3 eV can differ, since a flatter band nearby can outweigh that state.", "The rest of the states lies in shells that aren't named, such as most elements' outer s, or in no orbital, as between the atoms. Most metals' empty p shells aren't projected on, so their neighbours' counts and shares take in part of that weight.", "The empty d shell of Cs isn't projected on, so the other atoms' shares take in part of that weight.", "The d shell of Yb is wide enough to take in part of the neighbours' states, so its weight in the filled states can be too high.", "These states are calculated without spin–orbit coupling, which would split Cs 5p and Yb 4f.", "The remaining notes are on the crystal's structure and ground state.", "r²SCAN binds trivalent Yb too weakly, by about 0.6 eV for each Yb atom beyond its usual error, and divalent YbCl₂ by 0.4, in our tests against measurement. It also puts Yb's filled 4f levels too high, which narrows the gap of a compound of divalent Yb or closes it.", "Beside the open 4f shell of trivalent Ce, Eu or Yb, the gap in r²SCAN usually opens at the 4f levels, and was 4 to 8 times too narrow in our tests on five oxides.", "With spin–orbit coupling a gap in r²SCAN is usually too narrow, so it needn't be nearer the real one than the gap without.", "r²SCAN can choose the wrong magnetic order, or give one to a crystal that really has none."], "caution": "The crystal's structure or ground state is in some doubt; see the notes after the results.", "values": {"filled_shells": {"Cs 5p": {"electrons_per_atom": 5.9, "centre_eV": -6.24, "lower_mark_eV": -6.6, "upper_mark_eV": -5.1}, "Yb 5d": {"electrons_per_atom": 1.0, "centre_eV": -3.65, "lower_mark_eV": -6.3, "upper_mark_eV": -2.6}, "Yb 4f": {"electrons_per_atom": 13.0, "centre_eV": -1.12, "lower_mark_eV": -2.6, "upper_mark_eV": -0.1}, "F 2p": {"electrons_per_atom": 5.7, "centre_eV": -2.75, "lower_mark_eV": -4.0, "upper_mark_eV": -2.0}}, "shares_within_0.3_eV_of_the_valence_band_top_percent": {"Yb 4f": 95, "F 2p": 4}, "shares_within_0.3_eV_of_the_conduction_band_bottom_percent": {"Yb 4f": 95, "F 2p": 5, "the rest": 1}, "shares_of_the_highest_filled_state_percent": {"Yb 4f": 91, "F 2p": 8, "the rest": 1}, "shares_of_the_lowest_empty_state_percent": {"Yb 4f": 96, "F 2p": 3, "the rest": 1}, "other_spins_edge_below_the_valence_band_top_eV": 0.94, "other_spins_edge_above_the_conduction_band_bottom_eV": 4.46, "top_and_bottom_have_opposite_spins": false}, "structure": {"cell": {"a": 14.819, "b": 6.385, "c": 8.15, "beta": 120.06}, "sites": [["Cs", "4i", 0.0211, 0, 0.7553], ["Cs", "4i", 0.3312, 0, 0.7216], ["Yb", "4i", 0.3155, 0, 0.2176], ["F", "4e", 0.25, 0.25, 0], ["F", "4i", 0.1666, 0, 0.2001], ["F", "4i", 0.4399, 0, 0.1599], ["F", "8j", 0.1328, 0.2591, 0.5797]], "relaxed_in": "r²SCAN", "starting_structure": "a guess, made by putting other elements into another crystal's structure, and relaxing or resizing it with learned potentials"}, "ground_state": {"method": "r²SCAN", "program": "our DFT code", "energy_above_hull_meV_per_atom": 0, "magnetic_order": "ferromagnetic", "kind_of_order_is_decided_in_this_method": false}, "notes_on_the_results": {"notes": ["The highest energy at which Cs 5p holds most of the states is −5.85 eV, and the next band begins 1.25 eV above that.", "The remaining notes are on the crystal's structure and ground state.", "The magnetic order is undecided, since the lowest states are too close to rank with confidence.", "The gap depends on the order: in r²SCAN and on the same k-points, another state, with opposed spins and no net moment, has a gap that is 0.08 eV wider."]}, "run_times": {"this_property": ["Our DFT code, r²SCAN single point with density of states (16 atoms, 100 k-points, 800-point k-mesh for the density of states, spin-polarised): 4.2 min on 16 vCPUs (Intel Xeon)."]}}